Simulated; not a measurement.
{"formula": "ZrP2S8", "space_group": "P-4n2", "property": "electric field gradients and quadrupole couplings", "method": {"name": "r²SCAN+rVV10", "program": "dft", "known_error": "In our tests on 74 crystals, 83 quadrupole couplings of various elements lay typically 10% from the measured ones, and within 25% four times in five, though small ones can be far off."}, "notes": ["The gradients are for atoms at rest. Vzz is the tensor's principal value of largest size. A coupling is the size of eQVzz/h, for the isotope's tabulated quadrupole moment Q (Stone, IAEA, INDC(NDS)-0833, 2021). A site's number counts its element's sites in the structure's order.", "The remaining notes are on the crystal's structure and ground state.", "The gap in r²SCAN+rVV10 is typically 20 to 30% too narrow, by our tests."], "values": {"sites": {"Zr": {"Vzz_1e21_V_per_m2": -4.98, "asymmetry": 0.1, "isotope": "91Zr", "quadrupole_coupling_size_MHz": 21.2, "highest_NQR_line_MHz": 6.35}, "P": {"Vzz_1e21_V_per_m2": -3.95, "asymmetry": 0.63}, "S1": {"Vzz_1e21_V_per_m2": 17.3, "asymmetry": 0.33, "Vzz_axis": "towards a neighbouring P", "isotope": "33S", "quadrupole_coupling_size_MHz": 29.0, "highest_NQR_line_MHz": 14.8}, "S2": {"Vzz_1e21_V_per_m2": -20.7, "asymmetry": 0.65, "Vzz_axis": "at 87° to its shortest bond (to P)", "isotope": "33S", "quadrupole_coupling_size_MHz": 34.8, "highest_NQR_line_MHz": 18.6}, "S3": {"Vzz_1e21_V_per_m2": 21.6, "asymmetry": 0.04, "Vzz_axis": "towards a neighbouring S", "isotope": "33S", "quadrupole_coupling_size_MHz": 36.3, "highest_NQR_line_MHz": 18.2}, "S4": {"Vzz_1e21_V_per_m2": 17.9, "asymmetry": 0.28, "Vzz_axis": "towards a neighbouring P", "isotope": "33S", "quadrupole_coupling_size_MHz": 30.0, "highest_NQR_line_MHz": 15.2}}}, "structure": {"cell": {"a": 12.437, "c": 7.184}, "sites": [["Zr", "4f", 0.0958, 0.4042, 0.25], ["P", "8i", 0.0743, 0.168, 0.0764], ["S", "8i", 0.0055, 0.7834, 0.3007], ["S", "8i", 0.0197, 0.8572, 0.8359], ["S", "8i", 0.0567, 0.5606, 0.4906], ["S", "8i", 0.1848, 0.2746, -0.0044]], "relaxed_in": "r²SCAN+rVV10", "starting_structure": "a guess, made by putting other elements into another crystal's structure, and relaxing or resizing it with learned potentials"}, "ground_state": {"method": "r²SCAN+rVV10", "program": "dft", "energy_above_hull_meV_per_atom": 3, "magnetic_order": "none"}, "notes_on_the_results": {"notes": ["By Löwdin's projections, S2's p orbital along the axis of Vzz holds 1.81 electrons, and the two across it 1.27 each on average; S3's p orbital along the axis of Vzz holds 1.06 electrons, and the two across it 1.61 each on average; S4's p orbital along the axis of Vzz holds 1.16 electrons, and the two across it 1.68 each on average. These counts move charge from anions to cations, so they compare only between sites with like neighbours, and to about 0.03 electron. In our tests such counts followed large changes of a gradient, but not always those of about 10%."]}, "run_times": {"this_property": ["r²SCAN+rVV10 single point with electric field gradients (44 atoms, 54 k-points): 32 s on 16 vCPUs (AMD EPYC).", "r²SCAN+rVV10 single point (44 atoms, 54 k-points): 59 s on 16 vCPUs (AMD EPYC).", "Together these used 24 vCPU-minutes."]}}